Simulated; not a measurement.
{"formula": "Cu2ZnSnSe4", "space_group": "I-42m", "property": "each d shell's own U and V, and the gap and moments with them", "method": {"name": "linear response for U and V, starting from the crystal as relaxed in r²SCAN", "program": "dft", "settings": {"element": "Cu"}, "run_in": "PBEsol+U+V", "as_run": ["Linear response in the DFT code, in PBEsol, gives this crystal no U. Cu has a full d shell, with every orbital at least 97% filled, and a full shell barely responds to a shift of its levels, so that a U from it would mean nothing."], "in_general": "U, the repulsion within a d shell, and V, that with the ligands' p shells, come from their occupations' response to shifted levels, self-consistently in PBEsol, on the ground state's structure and magnetic order. A U belongs to its functional and orbitals, here the 2+ ions'. Gaps missed measured ones by 0.7 eV on average. A 3d oxide's valence top can be falsely O p, as in LiCoO₂. The DFT code calculates the states, their responses and each U and V. Our own scripts take means, gaps and orbitals' shares from its outputs, and the middle of any V that it gives only as a range."}, "structure": {"cell": {"a": 5.689, "c": 11.422}, "sites": [["Cu", "4d", 0, 0.5, 0.25], ["Zn", "2a", 0, 0, 0], ["Sn", "2b", 0, 0, 0.5], ["Se", "8i", 0.2411, 0.2411, 0.1342]], "relaxed_in": "r²SCAN", "starting_structure": "a calculated one from the Materials Project"}, "values": {"mean_U_by_linear_response_in_eV": null, "mean_V_to_the_ligands_by_linear_response_in_eV": null, "band_gap_by_PBEsol+U+V_in_eV": null, "largest_moment_of_an_atom_by_PBEsol+U+V_in_μB": null, "d_share_of_the_valence-band_top_by_PBEsol+U+V_in_%": null}, "notes_on_the_results": {"notes": ["Linear response in the DFT code, in PBEsol, gives this crystal no U. Cu has a full d shell, with every orbital at least 97% filled, and a full shell barely responds to a shift of its levels, so that a U from it would mean nothing."], "on_the_method": {"caveats": ["This is the stannite ordering. Neutron studies find the kesterite ordering, with Cu and Zn partly mixed."]}}, "run_times": {"this_calculation": ["PBEsol+U+V ground state (8 atoms, 16 k-points): 2 s on 16 vCPUs (Intel Xeon)."]}}